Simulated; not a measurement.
{"formula": "Bi2O3", "space_group": "Pccn", "property": "point defect", "of": {"defect": "F on O's site", "site": ["O", "4c", 0.25, 0.25, 0.4902]}, "method": {"name": "HSE06 supercell at one k-point, with the atoms held where r²SCAN left them after a search in PBEsol, and corrected for its size", "program": "VASP 6.6.1, with our DFT code for the band gap and the permittivities, and pydefect 0.10.1 for the correction", "known_error": "Twenty donors' levels were 0.13 eV from measured ones on average, but the eight deeper than 0.1 eV were 0.3 off and the worst 1.2."}, "notes": ["Charges from +1 to −1 were calculated, in a supercell of 80 atoms whose images lie 11.2 Å apart. There, at one mean-value k-point, away from Γ, VASP relaxed eleven defect structures with PBEsol, and then, with r²SCAN, the best at each charge that the defect held. A relaxation stops, often at its first step in the second functional, once it is predicted to gain under 4 meV more in the first or 8 meV in the second, and that gain is counted. One that runs out of steps may have up to 50 meV left. The size correction (after Kumagai and Oba) uses a static permittivity of 15 to 63 by axis. Of two sites it is on the one that is lowest at a charge of +1, by 0.35 eV in PBEsol. Its other charges were started only there, and on another site its levels may differ.", "Only the nearest neighbours are listed, so longer bonds may be left out."], "caution": "Some of these results are doubtful; see the notes after them.", "structure": {"cell": {"a": 5.118, "b": 12.689, "c": 5.602}, "sites": [["Bi", "8e", 0.0418, 0.1261, 0.1823], ["O", "4c", 0.25, 0.25, 0.4902], ["O", "8e", 0.1256, 0.0575, 0.8343]], "relaxed_in": "r²SCAN", "starting_structure": "a measured one from the Crystallography Open Database"}, "values": {"host_band_gap_eV": 3.27, "stable_charges": [1, -1], "further_charges_may_be_stable": true, "transition_levels": [{"charges": "+1/-1", "above_valence_band_eV": 3.18, "below_conduction_band_eV": 0.09}]}, "ground_state": {"method": "r²SCAN", "program": "our DFT code", "energy_above_hull_meV_per_atom": 0, "magnetic_order": "none"}, "notes_on_the_results": {"notes": ["VASP then ran HSE06 on three of the defect's structures and on the perfect cell, with the atoms held. Those are the states that were stable in r²SCAN or might become so, and the hybrid hasn't tested any other charge. The valence-band top is the perfect cell's highest level, moved by r²SCAN's step from its k-point to the true top, and the gap of 3.3 eV is HSE06's by our DFT code. These values leave out spin–orbit coupling, which narrows the ground state's gap by 0.09 eV.", "As the Fermi level rises through the gap, the defect's charge goes from +1 to −1. (+1/−1) lies 3.18 eV above the valence-band top and 0.09 eV below the conduction-band bottom. It takes more than one electron at once, but there the charge 0 lies 0.07 eV higher by a hydrogen-like estimate, so near that a negative U isn't shown.", "Counting from the valence-band top, the study from r²SCAN's energies, in the same gap, has (+1/−1) at 3.11 eV.", "At a charge of +1, it has 4 Bi at 2.36 to 2.68 Å and 4 O at 2.68 to 2.82 Å, where O had 4 Bi at 2.18 to 2.57 Å and 4 O at 2.67 to 2.80 Å. At a charge of −1, it has 3 Bi at 2.30 to 2.51 Å and 1 O at 2.61 Å, where O had 4 Bi at 2.18 to 2.57 Å and 1 O at 2.67 Å (of which 1 Bi is now 2.86 Å away), and lies 0.5 Å off the site, and one O atom has moved 1.2 Å off its site.", "The level (+1/−1) lies so near the conduction-band bottom that the charge −1 may not be stable. In such a compound of Bi, HSE06's gap may be too wide as well as too narrow, and the levels' depths err with it.", "Another form of this crystal is 3 meV per atom lower, so this one may be unstable to a distortion that this supercell can't hold.", "The remaining notes are on the crystal's structure and ground state.", "Without spin–orbit coupling, a wide gap in r²SCAN of an oxide of Bi is typically within about 10% of the measured edge of absorption."]}, "run_times": {"this_property": ["Our DFT code, r²SCAN single point (20 atoms, 24 k-points): 14 s on 4 vCPUs (AMD EPYC).", "Our DFT code, HSE06 single point (20 atoms, 24 k-points): 51 s on 16 vCPUs (AMD EPYC).", "Our DFT code, r²SCAN single point with band energies (20 atoms, 64 k-points, bands at 4 k-points): 18 s on 4 vCPUs (AMD EPYC).", "Our DFT code, r²SCAN DFPT Γ-point phonons, permittivity and Born charges with their ground state (20 atoms, 48 k-points, further k-points of its own for the field's response): 1.7 min on 16 vCPUs (AMD EPYC).", "Our DFT code, r²SCAN DFPT Γ-point phonons with their ground state (20 atoms, 168 k-points): 2.4 min on 16 vCPUs (AMD EPYC).", "pydefect, finite-size charge corrections, 18 runs: 2 to 7 s each on 4 vCPUs, summing to 54 s.", "Its runs, timed or not, include those on the perfect crystal, and the semilocal search for the defect's structures."]}}